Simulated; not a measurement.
{"formula": "C11H10AgN3O3", "space_group": "P2/c", "property": "spin–orbit splittings at the band edges", "method": {"name": "r²SCAN with spin–orbit coupling", "program": "dft", "known_error": "In our tests on 11 semiconductors with no atom heavier than tellurium, r²SCAN's split-off energies were typically 5% under the measured ones (in Carrier and Wei, arXiv:cond-mat/0403409), while its gaps are usually too narrow, and its spin splittings have had only one test against measurement (Sakano et al., arXiv:1205.3005)."}, "notes": ["The bands, and so the gap, were made self-consistent with spin–orbit coupling, with no atom moved.", "The crystal has an inversion, which with time reversal keeps every level twofold, so no band's spins are split.", "Coordinates of k are in the reciprocal axes of the conventional cell.", "The remaining notes are on the crystal's structure and ground state.", "r²SCAN+rVV10 puts Cu's and Ag's filled d levels too high, so such a compound's gap is typically 0.6 to 1.1 eV too narrow, and can close."], "structure": {"cell": {"a": 5.392, "b": 8.118, "c": 12.445, "beta": 93.45}, "sites": [["Ag", "2e", 0, 0.2559, 0.25], ["C", "2f", 0.5, 0.4887, 0.25], ["C", "4g", 0.2827, 0.3022, 0.9815], ["C", "4g", 0.2847, 0.3949, 0.0753], ["C", "4g", 0.3177, 0.2002, 0.4589], ["C", "4g", 0.4868, 0.2041, 0.9637], ["C", "4g", 0.4886, 0.3867, 0.1492], ["O", "2e", 0, 0.7324, 0.25], ["O", "4g", 0.0829, 0.0356, 0.6724], ["N", "2e", 0, 0.8869, 0.25], ["N", "4g", 0.3163, 0.2888, 0.3678], ["H", "4g", 0.1272, 0.3066, 0.9221], ["H", "4g", 0.1339, 0.4779, 0.0913], ["H", "4g", 0.1564, 0.1236, 0.4692], ["H", "4g", 0.3359, 0.4318, 0.7488], ["H", "4g", 0.4987, 0.1313, 0.8912]], "relaxed_in": "r²SCAN+rVV10", "starting_structure": "a measured one from the Crystallography Open Database"}, "values": {"r²SCAN_gap_without_the_coupling_eV": 2.86, "r²SCAN_gap_with_the_coupling_eV": 2.84, "valence_top_at": "near k = (0.21, 0.5, 0.25)", "conduction_bottom_at": "near k = (0.04, 0.5, −0.38)", "valence_spin_splitting_meV": 0, "valence_spin_splitting_coefficient_α_eV_Å": 0, "conduction_spin_splitting_meV": 0, "conduction_spin_splitting_coefficient_α_eV_Å": 0}, "ground_state": {"method": "r²SCAN+rVV10", "program": "dft", "energy_above_hull_meV_per_atom": 367, "magnetic_order": "none"}, "notes_on_the_results": {"notes": ["Without the coupling, neither edge is a threefold level that lies clear of the other bands, so no split-off energy is given.", "The remaining notes are on the crystal's structure and ground state.", "Its volume ends 6% smaller than in the measured structure from which it began. The calculation leaves out thermal and zero-point expansion."]}, "run_times": {"this_property": ["r²SCAN single point, 2 runs (56 atoms): 8 s (24 k-points) and 18 s (72 k-points) on 16 vCPUs (AMD EPYC).", "r²SCAN single point with band energies, 3 runs (56 atoms, 24 k-points): from 11 s (bands at 34 k-points) to 25 s (bands at 52 k-points) on 16 vCPUs (AMD EPYC), summing to 47 s.", "r²SCAN+SOC single point with band energies (56 atoms, 24 k-points, with a search for the band edges over many further k-points): 30 s on 16 vCPUs (AMD EPYC).", "Together these used 27 vCPU-minutes."]}}